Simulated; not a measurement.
{"formula": "CsPbI3", "space_group": "Pnma", "property": "the gap in a hybrid whose share of exact exchange follows the crystal's screening", "method": {"name": "a dielectric-dependent hybrid, starting from the crystal as relaxed in r²SCAN+rVV10", "program": "dft", "run_in": "DD-r²SCANH with spin–orbit coupling", "in_general": "DD-r²SCANH is r²SCAN with a share 1/ε∞ of exact exchange at every range. Elements beyond Ni bring spin–orbit coupling, except beside some lanthanides. Zero-point motion, narrowing wide gaps by up to 1 eV, is omitted. Allowing for both, over 39 solids (Riemelmoser et al., 2026, Nat. Commun. 17, 8323) its mean error was 0.1 eV for gaps under 4.5 eV and 0.4 above. HSE06 rivals it only below 2 eV. The DFT code gives the permittivity and the levels, and our own scripts find the band edges among them.", "caveats": ["This hybrid has no fitted number, but its authors chose r²SCAN as its base by agreement with measured band gaps, and this crystal may have been among those compared.", "Two forms have this group. This is the yellow one, and the black perovskite is calculated apart."]}, "structure": {"cell": {"a": 10.448, "b": 4.789, "c": 17.746}, "sites": [["Cs", "4c", 0.0836, 0.25, 0.1715], ["Pb", "4c", 0.3396, 0.25, 0.9391], ["I", "4c", 0.1999, 0.25, 0.7862], ["I", "4c", 0.3385, 0.25, 0.5022], ["I", "4c", 0.4669, 0.25, 0.1142]], "relaxed_in": "r²SCAN+rVV10", "starting_structure": "a measured one from the Crystallography Open Database"}, "values": {"band_gap_by_DD-r²SCANH_in_eV": 3.21, "excess_of_the_least_direct_gap_over_the_band_gap_by_DD-r²SCANH_in_eV": 0.03, "electronic_permittivity_by_r²SCAN": 4.52}, "notes_on_the_results": {"notes": ["The DFT code calculated the crystal as relaxed in r²SCAN+rVV10, with no atom moved, in the dielectric-dependent hybrid DD-r²SCANH, which here is r²SCAN with 22.1% exact exchange at every range.", "That share is the inverse of the electronic permittivity, which by perturbation theory in r²SCAN is 4.52, the mean of the principal values 4.33, 4.34 and 4.91.", "Band gap in DD-r²SCANH, with spin–orbit coupling: 3.21 eV, indirect, from a point near k = (0, 0.17, 0) to a point near k = (0.39, 0, 0). The least direct gap is 3.24 eV, at a point near k = (0.39, 0, 0). Without the coupling the band gap is 3.95 eV. The change that the coupling makes was found on a coarser k-mesh. Here k is in the reciprocal axes of the conventional cell."]}, "run_times": {"this_calculation": ["r²SCAN DFPT permittivity and Born charges with their ground state (20 atoms, 16 k-points, further k-points of its own for the field's response): 38 s on 16 vCPUs (AMD EPYC).", "r²SCAN-based global hybrid single point with band energies, 2 runs (20 atoms, bands at 9 k-points): 6.2 min (6 k-points) and 8.0 min (10 k-points) on 32 vCPUs (Intel Xeon).", "r²SCAN+SOC single point with band energies (20 atoms, 8 k-points, with a search for the band edges over many further k-points): 30 s on 16 vCPUs (Intel Xeon).", "r²SCAN-based global hybrid+SOC single point with band energies (20 atoms, 6 k-points, bands at 4 k-points): 10 min on 32 vCPUs (AMD EPYC).", "Together these used 13 vCPU-hours."]}}